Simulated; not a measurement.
{"title": "A matched pair for the selective deposition of HfO₂: HfCp(OMe)₃, with AcOH as the inhibitor, on W(110) and on Si₃N₄", "precursor": "HfCp(OMe)₃ [(cyclopentadienyl)trimethoxohafnium]", "inhibitor": "AcOH [acetic acid]", "co-reactant": "H₂O [water]", "series": ["Selective deposition: each precursor, after AcOH [acetic acid], on two surfaces. The first is bare W(110), and the second is amorphous Si₃N₄ with 4.3 NH₂ and 4.3 NH per nm²", "Selective deposition: HfCp(OMe)₃ [(cyclopentadienyl)trimethoxohafnium], after each inhibitor, on two surfaces. The first is bare W(110), and the second is amorphous Si₃N₄ with 4.3 NH₂ and 4.3 NH per nm²"], "method": "Plane-wave PAW DFT, on periodic slabs. Learned potentials quenched any glass and proposed the poses and paths, and r²SCAN+rVV10 refined the lowest, so it gives the structures, bond lengths and charges. The other functionals' energies are single points on those structures, with hybrids only where the slab has a gap. A lower pose or path may exist, and only a few sorts of first reaction were searched. On a layer those were up to three sorts at what is left of the surface, and one attack on the inhibitor.", "known_errors": "Such calculations failed our test of whether they predict a measured selectivity. A kinetic rule, which we fixed beforehand, turned their energies into a call of growth on one surface, on the other, or with no selectivity. It was right for 22 of 50 published cases (44%), where always saying “no selectivity” is right for 25. Of the 25 selective cases it got 6 and had 3 backwards, and it called 9 of the other 25 selective. Where all the functionals agreed it was right for 19 of 38. On 24 further cases it got 11, as does that same guess. This tests the slabs, the energies and that rule together, and says nothing of any one energy's accuracy. The simpler comparisons of rates that are given here weren't tested themselves, and neither they nor the methods' agreement should be read as a forecast of whether or where a film grows. Each surface is one small, ideal patch, which is taken to stay as it is. A rate is that of the most reactive site that was found, however scarce, so a face with few such sites can seem as reactive as one with many. Steps, grain boundaries, dirt, later reactions, the precursor's decomposition in the gas and the growth of nuclei are left out, so a ratio of first steps' rates isn't a film's selectivity. This method's transition states missed our check against measurements: r²SCAN+rVV10 put 18 of 19, mostly of small molecules on silicon and metals, lower against the gas than experiments do, and was off by 0.38 eV on average (76% of their mean size, or 3.7 decades in a rate at 250 °C), and rev-vdW-DF2 by 0.30 eV (59%). A second check judged r²SCAN+rVV10's mean errors by pass marks that we fixed beforehand. Its measurements are mostly of small molecules, and its desorptions mostly of weakly bound ones, near 200 K. The 55 free-energy barriers to desorption from metals were 22% off, mostly too high, which passes, but is no better than guessing one value for all (rev-vdW-DF2 was 30% off, mostly too low, and misses). Without Au and Ag r²SCAN+rVV10's error is 32%, which would miss. The 31 on bare oxides and graphite were 18% off, which passes (rev-vdW-DF2 was 29% off, and misses). The 20 prefactors of desorption were 1.5 decades off, mostly too high, which only just passes, but is no better than guessing one value for all. The 16 free-energy barriers to a first reaction on metals were 26% off, mostly too low, which misses (rev-vdW-DF2 was 26% off, mostly too low, and misses). The 14 free-energy barriers to a layer's decomposition on metals were 51% off, mostly too high, which misses, and is no better than guessing one value for all (rev-vdW-DF2 was 50% off, and misses). The worst was four times too high, in a perfect layer that left its fragments no free site, and 3 more layers gave no value. The 10 chances that a precursor reacts at a collision were 4.2 decades off, too high in 8, which misses, and is no better than guessing one value for all (rev-vdW-DF2 was 4.0 decades off, too high in 8, and misses). About half of those references are our estimates from the dose that saturates a face, whereas the calculation is for its best site. The 12 chances that H₂ or CH₄ reacts at a collision with a metal were 1.6 decades off, too high in 12, which passes (rev-vdW-DF2 was 1.0 decades off, too high in 10, and passes). The 43 full layers' densities were 27% off, which misses. On metals the outcome was right for 42 of 43 molecules that react on heating, and 18 of 27 that leave whole, which misses. Another 5 of its slowest cases hadn't ended. No rate was checked for a precursor of Mo, Ru or Hf, on a native oxide, or for any precursor on a layer. The Si₃N₄ slab isn't in its lowest form. The values here count from the slab as it was prepared, unless they say otherwise.", "definitions": "Energies are electronic ones, in eV, with no zero-point term. A binding energy, a top and a reaction energy count from the surface and the molecule apart, and are negative where they lie lower. A reaction's top is its highest saddle, or what stands in for one, and its products may lie higher still. Its barrier is that top above the whole molecule's bound state, as it's given. No barrier was searched between that state and the gas or a path's start, so the desorption barrier is taken as the binding's size. A reaction's values are those of the site where its path was followed, and its product may lie lower at another. A table of the fastest reaction's rates takes each method's own fastest at each temperature. But on a layer each reaction's way in from the gas was followed too, and gives the top where it's the harder step. A layer's loss counts from the intact layer, with any co-reactant apart. It's that of one of the better-held molecules, so a weaker one may go sooner, and the last ones later. A method that has no value for it is given r²SCAN+rVV10's in the fates. Those and the uptakes are a freshly dosed layer's, before any co-reactant. A star marks what is bound to the surface, and ·H a molecule or ligand that has taken up a hydrogen.", "rates": {"about": "Rates are by transition-state theory, from each named method's energies on r²SCAN+rVV10's structures, with a value for each temperature. The spread is the range of the methods' logarithms. rev-vdW-DF2 and optB88-vdW are close kin, so their agreement shows little. Gases are ideal, with their translation, rigid rotation, symmetry number and spin. Calculated vibrations are r²SCAN+rVV10's harmonic ones, of the whole molecule and of the surface's light atoms that it engages. A small imaginary one counts as real, and any under 50 cm⁻¹ is raised to that. Estimated vibrations come from a rule of ours, which turns a gas's rigid motions into soft vibrations and is fitted to calculated ones, so their prefactors are only typical ones. On 919 calculated states, most of them outside that fit, it misses the free energy's thermal part by 12% on average (about 13-fold in a rate at 280 °C), and by far more with bulky ligands, so it's shifted to match a like calculated state where there is one. For a bulky precursor that is bonded or reacting on an insulator's layer, that shift instead comes from fits of ours to how tightly its structure is held, made on about 4,000 calculated states. With each face left out in turn, they miss those states' thermal part by 5% on average (about threefold in a rate at 250 °C). They're less sure in the most crowded states, and at a top that is no saddle. On a conductor's layer the same fits are used, and are less sure, since they were made on insulators. They're corrected there by half of their mean miss on the clean face, for that precursor or else for others. Every site is taken to cover 0.2 nm², to match the calculated one, to ignore its neighbours and to trap each molecule that strikes it while it's empty. Desorption follows from that by detailed balance. “At once” marks a constant over kT/h, about 10¹³ s⁻¹, where this theory fails and no spread is given. A reaction's rate is how fast an unreacted site is converted for good, if that were its only reaction. A product can fall back until its by-product leaves, or until a further step uses it up, which is assumed to take a second. Only the time that a site spends unreacted is counted, so a rate can exceed that step's. A layer's group that leaves as a molecule counts as lost only once it's in the gas. An H atom that splits off an arriving molecule on a metal is assumed not to return. The rate includes the wait for a molecule, so it can't exceed the collisions, and methods that all reach that limit may still differ on the barrier. Tunnelling, other conformers and a weakly bound molecule's free gliding are left out, so the spread isn't the whole error. These are single steps on an ideal face, and not rates of growth.", "celsius": [150, 250, 350], "pressures_Pa": {"precursor": 10, "inhibitor": 100, "co-reactant": 100}}, "surfaces": {"W(110)": {"is": "bare W(110)", "work_function_eV": {"r²SCAN+rVV10": 4.99}}, "Si₃N₄": {"is": "amorphous Si₃N₄ with 4.3 NH₂ and 4.3 NH per nm²", "note": "This is one patch of 1.2 nm² of one glass, whose sites differ from each other and from other patches'. Its top has tetrahedra that share an edge, which may be unusually reactive.", "slab's_band_edges_from_the_vacuum_eV": {"r²SCAN+rVV10": {"highest_filled": -4.53, "lowest_empty": -0.76}, "HSE06-D3(BJ)": {"highest_filled": -5.15, "lowest_empty": -0.75}}}}, "precursor_on_the_clean_surfaces": {"W(110)": {"whole_molecule": {"held_by": "4 bonds between its Hf and the face's W and 3 bonds between its O and the face's W", "shortest_distances_Å": {"its Hf to the face's W": 2.79, "its O to the face's W": 2.05}, "its_most_stretched_bond": "Hf–O, by 14%", "bader_charge_of_the_bound_molecule_e": -0.52, "binding_energy_eV": {"r²SCAN+rVV10": -3.86, "rev-vdW-DF2": -3.3, "optB88-vdW": -3.37, "spread": "0.56 eV (15%)"}, "vibrations": "calculated", "desorption": {"log10_prefactor_per_second_at_250_C": 23.2, "log10_rate_constant_per_second": {"r²SCAN+rVV10": [-21.8, -13.2, -7.4], "rev-vdW-DF2": [-15.2, -7.9, -2.9], "optB88-vdW": [-16.0, -8.5, -3.5], "spread": [6.6, 5.3, 4.5]}}}, "fastest_reaction_by_r²SCAN+rVV10_at_250_C": {"equation": "HfCp(OMe)₃ → HfC₈H₁₂O₃* + H* + H*, in which further bonds part too", "sort": "scission of one of its C–H bonds", "lengths_at_its_top_Å": {"C–H, parting": 1.32}, "bader_charge_of_the_gas's_atoms_at_its_end_e": -2.83, "reaction_energy_eV": {"r²SCAN+rVV10": -6.22, "rev-vdW-DF2": -5.36, "optB88-vdW": -5.14, "spread": "1.08 eV (17%)"}, "vibrations": "calculated and estimated", "log10_prefactor_per_second_at_250_C": 11.9, "notes_on_the_results": {"doubts": ["Bonds other than its own changed too, and the energies include that."]}}, "other_reactions": [{"equation": "HfCp(OMe)₃ → Hf(C₅H₅)(OMe)₂* + OMe*", "r²SCAN+rVV10": {"reaction_energy_eV": -4.01}, "notes_on_the_results": {"doubts": ["At 250 °C its product mostly falls back."]}}, {"equation": "HfCp(OMe)₃ → Hf(OMe)₃* + C₅H₅*", "doubts": ["Some of these results are doubtful; see the notes after them."], "r²SCAN+rVV10": {"reaction_energy_eV": -4.22}, "notes_on_the_results": {"doubts": ["Its reaction energy is that of a lower form of the product, to which no way was calculated."]}}]}, "Si₃N₄": {"cell": "1.16 nm², 105 atoms before the gas, 1×1 k-points and 540 eV", "whole_molecule": {"held_by": "1 bond between its O and the face's Si, 1 bond between its Hf and the face's N and 2 hydrogen bonds between its O and the face's H", "shortest_distances_Å": {"its O to the face's Si": 1.86, "its Hf to the face's N": 2.36, "its O to the face's H": 2.13}, "its_most_stretched_bond": "Hf–O, by 12%", "bader_charge_of_the_bound_molecule_e": -0.14, "binding_energy_eV": {"r²SCAN+rVV10": -1.32, "rev-vdW-DF2": -1.03, "optB88-vdW": -1.31, "HSE06-D3(BJ)": -1.36, "ωB97M-V": -1.46, "spread": "0.43 eV (33%)"}, "vibrations": "calculated", "desorption": {"log10_prefactor_per_second_at_250_C": 22.6, "log10_rate_constant_per_second": {"r²SCAN+rVV10": [8.5, 11.2, 13.0], "rev-vdW-DF2": [11.9, "at once", "at once"], "optB88-vdW": [8.5, 11.2, 13.0], "HSE06-D3(BJ)": [8.0, 10.8, 12.7], "ωB97M-V": [6.7, 9.8, 11.8], "spread": [5.2, null, null]}}}, "fastest_reaction_by_r²SCAN+rVV10_at_250_C": {"equation": "N–H* + HfCp(OMe)₃ → N–Hf(C₅H₅)(OMe)₂* + MeOH", "sort": "exchange of its OMe with the face's N–H", "lengths_at_its_top_Å": {"N–H, parting": 1.42, "H–O, forming": 1.11, "Hf–N, forming": 2.26}, "reaction_energy_with_the_by_product_in_the_gas_eV": {"r²SCAN+rVV10": -0.13, "rev-vdW-DF2": 0.02, "optB88-vdW": -0.14, "HSE06-D3(BJ)": -0.31, "ωB97M-V": -0.23, "spread": "0.33 eV (254%)"}, "desorption_barrier_of_the_by_product_eV": {"r²SCAN+rVV10": 0.5, "rev-vdW-DF2": 0.4, "optB88-vdW": 0.5, "HSE06-D3(BJ)": 0.35, "ωB97M-V": 0.43, "spread": "0.15 eV (30%)"}, "vibrations": "calculated", "log10_prefactor_per_second_at_250_C": 13.3}, "other_reactions": [{"equation": "N–H* + HfCp(OMe)₃ → N–Hf(OMe)₃* + CpH", "r²SCAN+rVV10": {"reaction_energy_with_the_by_product_in_the_gas_eV": -0.33}}]}}, "inhibitor_on_the_clean_surfaces": {"W(110)": {"doubts": ["Some of these results are doubtful; see the notes after them."], "whole_molecule": {"held_by": "1 bond between its C and the face's W and 3 bonds between its O and the face's W", "shortest_distances_Å": {"its C to the face's W": 2.2, "its O to the face's W": 2.11}, "its_most_stretched_bond": "C–O, by 21%", "bader_charge_of_the_bound_molecule_e": -1.06, "binding_energy_eV": {"r²SCAN+rVV10": -2.12, "rev-vdW-DF2": -1.82, "optB88-vdW": -1.83, "spread": "0.30 eV (14%)"}, "vibrations": "calculated", "desorption": {"log10_prefactor_per_second_at_250_C": 18.9, "log10_rate_constant_per_second": {"r²SCAN+rVV10": [-5.9, -1.2, 2.0], "rev-vdW-DF2": [-2.4, 1.7, 4.5], "optB88-vdW": [-2.5, 1.6, 4.4], "spread": [3.5, 2.9, 2.5]}}}, "fastest_reaction_by_r²SCAN+rVV10_at_250_C": {"equation": "AcOH → OAc* + H*, by O–H scission", "sort": "scission of its O–H bond", "lengths_at_its_top_Å": {"O–H, parting": 1.28}, "bader_charge_of_the_gas's_atoms_at_its_end_e": -1.18, "vibrations": "calculated and estimated", "log10_prefactor_per_second_at_250_C": 15.1}, "other_reactions": [{"equation": "AcOH → C₂H₃O₂* + H*, by C–H scission", "doubts": ["Some of these results are doubtful; see the notes after them."], "notes_on_the_results": {"doubts": ["Its reaction energy is that of a lower form of the product, to which no way was calculated."]}}], "notes_on_the_results": {"doubts": ["The bound molecule has a bond far longer than in the gas (C–O, by 21%), so it's only loosely called whole."]}}, "Si₃N₄": {"cell": "1.16 nm², 105 atoms before the gas, 1×1 k-points and 540 eV", "whole_molecule": {"held_by": "1 hydrogen bond between its H and the face's N and 2 hydrogen bonds between its O and the face's H", "shortest_distances_Å": {"its H to the face's N": 1.56, "its O to the face's H": 1.89}, "its_most_stretched_bond": "O–H, by 8%", "bader_charge_of_the_bound_molecule_e": -0.1, "binding_energy_eV": {"r²SCAN+rVV10": -1.02, "rev-vdW-DF2": -0.93, "optB88-vdW": -1.04, "HSE06-D3(BJ)": -1.05, "ωB97M-V": -0.95, "spread": "0.12 eV (12%)"}, "vibrations": "calculated", "desorption": {"log10_prefactor_per_second_at_250_C": 18.2, "log10_rate_constant_per_second": {"r²SCAN+rVV10": [6.9, 9.0, 10.5], "rev-vdW-DF2": [7.9, 9.9, 11.2], "optB88-vdW": [6.6, 8.9, 10.3], "HSE06-D3(BJ)": [6.5, 8.8, 10.3], "ωB97M-V": [7.8, 9.8, 11.1], "spread": [1.4, 1.1, 0.9]}}}, "fastest_reaction_by_r²SCAN+rVV10_at_250_C": {"equation": "NH₂* + AcOH → OAc* + NH₃", "doubts": ["Some of these results are doubtful; see the notes after them."], "sort": "condensation of its O–H with the face's N–H group", "lengths_at_its_top_Å": {"O–H, parting": 1.55, "H–N, forming": 1.07, "Si–O, forming": 2.17}, "reaction_energy_with_the_by_product_in_the_gas_eV": {"r²SCAN+rVV10": -0.68, "rev-vdW-DF2": -0.58, "optB88-vdW": -0.68, "HSE06-D3(BJ)": -0.63, "ωB97M-V": -0.69, "spread": "0.11 eV (16%)"}, "desorption_barrier_of_the_by_product_eV": {"r²SCAN+rVV10": 0.33, "rev-vdW-DF2": 0.28, "optB88-vdW": 0.34, "HSE06-D3(BJ)": 0.29, "ωB97M-V": 0.34, "spread": "0.06 eV (18%)"}, "vibrations": "calculated and estimated", "log10_prefactor_per_second_at_250_C": 13.3, "notes_on_the_results": {"doubts": ["Its top has no imaginary vibration among the atoms that were moved, so it's very flat, or needs more of the face to move."]}}, "other_reactions": [{"equation": "AcOH → OAc* + H*, by O–H scission, opening one of the face's Si–N bonds", "notes_on_the_results": {"doubts": ["At 250 °C its product mostly falls back."]}}]}}, "inhibitor_layers": {"W(110)": {"molecules_in_the_cell": 11, "molecules_per_nm2": 7.4, "height_Å": 4.7, "bonds_to_the_face": {"O–W": {"for_each_molecule": 1.9, "mean_Å": 2.08}}, "share_of_the_face_hidden_from_above": 0.98, "widest_opening_from_above_Å": 0.5, "widest_opening_with_one_missing_Å": 0.9, "energy_of_adding_the_first_eV": {"r²SCAN+rVV10": -2.27, "rev-vdW-DF2": -2.1, "optB88-vdW": -2.2, "spread": "0.17 eV (7%)"}, "loss_by_heat": {"equation": "C₂H₃O₂* → C₂H₃O* + O*", "doubts": ["An acid's layer on a metal may also decompose by C–H scission, which wasn't searched, and so may go far sooner than this.", "Some of these results are doubtful; see the notes after them."], "reaction_energy_eV": {"r²SCAN+rVV10": 2.0, "rev-vdW-DF2": 1.94, "optB88-vdW": 1.96, "spread": "0.06 eV (3%)"}, "vibrations": "calculated and estimated", "log10_rate_of_crossing_its_top_per_molecule_per_second": {"r²SCAN+rVV10": [-12.4, -7.5, -4.1], "rev-vdW-DF2": [-11.5, -6.8, -3.5], "optB88-vdW": [-12.0, -7.2, -3.9], "spread": [0.9, 0.7, 0.6]}, "notes_on_the_results": {"doubts": ["By r²SCAN+rVV10 at 250 °C its product mostly falls back, so its rate of crossing is an upper limit on its decomposing by this path.", "In C₂H₃O₂* → C₂H₃O* + O* nothing was followed to the gas. Its products lie where the path ended, which may be far above their lowest places. So the molecule may decompose nearly as fast as it crosses that top.", "The layer is crowded, in that its weakest molecule gains 1.5 eV less than a lone one in r²SCAN+rVV10. Any one molecule's loss can relieve that, so a fast loss may only thin the layer."]}}, "loss_by_H₂O": {"equation": "C₂H₃O₂* + H₂O → AcOH + OH*", "doubts": ["Some of these results are doubtful; see the notes after them."], "reaction_energy_with_the_by_product_in_the_gas_eV": {"r²SCAN+rVV10": 1.15, "optB88-vdW": 1.14}, "the_same_with_the_product_settled_to_a_lower_form_which_the_rates_do_not_use_eV": {"r²SCAN+rVV10": 0.74, "rev-vdW-DF2": 0.55, "optB88-vdW": 0.64, "spread": "0.19 eV (26%)"}, "vibrations": "calculated", "log10_rate_per_molecule_per_second": {"r²SCAN+rVV10": [-23.5, -18.8, -15.6], "rev-vdW-DF2": [-25.2, -20.2, -16.8], "optB88-vdW": [-25.2, -20.1, -16.7], "spread": [1.7, 1.4, 1.2]}, "notes_on_the_results": {"doubts": ["Its saddle is DFT's version of a proposed path's top, and wasn't joined to the reactants and the product, so a higher one may lie on the way.", "The layer is crowded, in that its weakest molecule gains 1.5 eV less than a lone one in r²SCAN+rVV10. Any one molecule's loss can relieve that, so a fast loss may only thin the layer."]}}}, "Si₃N₄": {"form": "a layer of C₂H₃O₂ from AcOH, held by O–Si bonds, in place of some of the face's NH₂ (AcOH + NH₂* → C₂H₃O₂* + NH₃)", "molecules_in_the_cell": 5, "molecules_per_nm2": 4.3, "height_Å": 2.9, "bonds_to_the_face": {"O–Si": {"for_each_molecule": 1.0, "mean_Å": 1.67}}, "hydrogen_bonds": {"the face's N–H to its O": {"for_each_molecule": 0.6, "mean_Å": 2.16}}, "share_of_the_face_hidden_from_above": 0.73, "widest_opening_from_above_Å": 3.4, "widest_opening_with_one_missing_Å": 3.4, "face's_protons_left_in_the_cell": {"N–H": 5}, "energy_of_adding_the_first_eV": {"r²SCAN+rVV10": -0.74, "rev-vdW-DF2": -0.68, "optB88-vdW": -0.79, "HSE06-D3(BJ)": -0.7, "ωB97M-V": -0.77, "spread": "0.11 eV (15%)"}, "loss_by_heat": {"equation": "C₂H₃O₂* + H* → AcOH", "doubts": ["Some of these results are doubtful; see the notes after them."], "note": "In r²SCAN+rVV10 its top is crossed far faster than this, and the rate is set by the escape of what leaves.", "reaction_energy_with_the_by_product_adsorbed_eV": {"r²SCAN+rVV10": 1.95, "rev-vdW-DF2": 1.85, "optB88-vdW": 1.94, "HSE06-D3(BJ)": 1.97, "ωB97M-V": 2.05, "spread": "0.20 eV (10%)"}, "reaction_energy_with_the_by_product_in_the_gas_eV": {"r²SCAN+rVV10": 4.13, "rev-vdW-DF2": 3.84, "optB88-vdW": 4.05, "HSE06-D3(BJ)": 4.16, "ωB97M-V": 4.24, "spread": "0.40 eV (10%)"}, "vibrations": "calculated", "log10_rate_per_molecule_per_second": {"r²SCAN+rVV10": [-30.1, -20.9, -14.6], "rev-vdW-DF2": [-26.7, -18.1, -12.3], "optB88-vdW": [-29.2, -20.1, -14.0], "HSE06-D3(BJ)": [-30.4, -21.1, -14.9], "ωB97M-V": [-31.4, -21.9, -15.5], "spread": [4.7, 3.8, 3.2]}, "notes_on_the_results": {"doubts": ["One of its bonds parts where no saddle was located, so its saddle is that of another stage.", "Its saddle is very loose, or another motion's.", "The layer is crowded, in that its weakest molecule gains 0.3 eV less than a lone one in r²SCAN+rVV10. Any one molecule's loss can relieve that, so a fast loss may only thin the layer."]}}, "loss_by_H₂O": {"equation": "C₂H₃O₂* + H₂O → AcOH + OH*", "doubts": ["Some of these results are doubtful; see the notes after them."], "reaction_energy_with_the_by_product_in_the_gas_eV": {"r²SCAN+rVV10": -0.06, "rev-vdW-DF2": -0.08, "optB88-vdW": 0.02, "HSE06-D3(BJ)": -0.05, "ωB97M-V": 0.03, "spread": "0.11 eV"}, "vibrations": "calculated", "log10_rate_per_molecule_per_second": {"r²SCAN+rVV10": [-3.3, -2.5, -2.0], "rev-vdW-DF2": [-3.9, -3.0, -2.4], "optB88-vdW": [-3.5, -2.7, -2.1], "HSE06-D3(BJ)": [-5.0, -3.9, -3.1], "ωB97M-V": [-4.0, -3.1, -2.5], "spread": [1.7, 1.4, 1.1]}, "notes_on_the_results": {"doubts": ["One of its bonds parts where no saddle was located, so its saddle is that of another stage.", "The layer is crowded, in that its weakest molecule gains 0.3 eV less than a lone one in r²SCAN+rVV10. Any one molecule's loss can relieve that, so a fast loss may only thin the layer."]}}}}, "precursor_on_a_full_layer": {"W(110)": {"cell": "1.48 nm², with 161 atoms in the slab and its layer, 2×2 k-points and a cutoff of 540 eV", "not_searched": ["The clean face's reaction HfCp(OMe)₃ → Hf(OMe)₃* + C₅H₅* wasn't searched here."], "whole_molecule": {"held_by": "no bond or hydrogen bond, going by distances", "shortest_distances_Å": {"its Hf to an inhibitor's C": 3.85}, "height_of_its_Hf_above_the_undisturbed_layer's_highest_heavy_atom_Å": 3.7, "bader_charge_of_the_bound_molecule_e": 0.0, "binding_energy_eV": {"r²SCAN+rVV10": -0.58, "rev-vdW-DF2": -0.47, "optB88-vdW": -0.7, "spread": "0.23 eV (40%)"}, "vibrations": "estimated", "desorption": {"log10_rate_constant_per_second": {"r²SCAN+rVV10": [12.7, "at once", "at once"], "rev-vdW-DF2": ["at once", "at once", "at once"], "optB88-vdW": [11.3, 12.6, "at once"]}}}, "fastest_reaction_by_r²SCAN+rVV10_at_250_C": {"equation": "HfCp(OMe)₃ → C₈H₁₃HfO₃* + H*, by C–H scission", "doubts": ["Some of these results are doubtful; see the notes after them."], "sort": "scission of one of its C–H bonds", "lengths_at_its_top_Å": {"C–H, parting": 1.88}, "reaction_energy_eV": {"r²SCAN+rVV10": 1.86, "rev-vdW-DF2": 2.17, "optB88-vdW": 1.86, "spread": "0.31 eV (17%)"}, "vibrations": "estimated", "log10_prefactor_per_second_at_250_C": 7.7, "notes_on_the_results": {"doubts": ["By r²SCAN+rVV10 at 250 °C its H could return within a second, so its rate holds only if that H is carried off.", "The search moved inhibitors by up to 2.6 Å across the face, and the energies include that. No barrier to those moves was calculated, so the layer may block more than this shows."]}}}, "Si₃N₄": {"cell": "1.16 nm², with 125 atoms in the slab and its layer, 1×1 k-points and a cutoff of 540 eV", "not_searched": ["The clean face's reaction N–H* + HfCp(OMe)₃ → N–Hf(OMe)₃* + CpH wasn't searched here."], "whole_molecule": {"held_by": "bonding of its Hf to an inhibitor's O", "shortest_distances_Å": {"its Hf to an inhibitor's O": 2.48}, "height_of_its_Hf_above_the_undisturbed_layer's_highest_heavy_atom_Å": 1.0, "bader_charge_of_the_bound_molecule_e": -0.01, "binding_energy_eV": {"r²SCAN+rVV10": -0.83, "rev-vdW-DF2": -0.6, "optB88-vdW": -0.97, "HSE06-D3(BJ)": -0.71, "ωB97M-V": -0.97, "spread": "0.37 eV (45%)"}, "vibrations": "estimated", "desorption": {"log10_rate_constant_per_second": {"r²SCAN+rVV10": ["at once", "at once", "at once"], "rev-vdW-DF2": ["at once", "at once", "at once"], "optB88-vdW": [11.7, "at once", "at once"], "HSE06-D3(BJ)": ["at once", "at once", "at once"], "ωB97M-V": [11.7, "at once", "at once"]}}}, "other_reactions": [{"equation": "N–H* + HfCp(OMe)₃ → N–Hf(C₅H₅)(OMe)₂* + MeOH", "r²SCAN+rVV10": {"reaction_energy_with_the_by_product_in_the_gas_eV": 0.62}}]}}, "precursor_on_a_layer_with_one_molecule_missing": {"W(110)": {"cell": "1.48 nm², with 154 atoms in the slab and its layer, 2×2 k-points and a cutoff of 540 eV", "not_searched": ["The clean face's reaction HfCp(OMe)₃ → Hf(OMe)₃* + C₅H₅* wasn't searched here."], "whole_molecule": {"held_by": "no bond or hydrogen bond, going by distances", "shortest_distances_Å": {"its H to an inhibitor's H": 2.38}, "height_of_its_Hf_above_the_undisturbed_layer's_highest_heavy_atom_Å": 3.7, "bader_charge_of_the_bound_molecule_e": 0.0, "binding_energy_eV": {"r²SCAN+rVV10": -0.48, "rev-vdW-DF2": -0.38, "optB88-vdW": -0.59, "spread": "0.21 eV (44%)"}, "vibrations": "estimated", "desorption": {"log10_rate_constant_per_second": {"r²SCAN+rVV10": ["at once", "at once", "at once"], "rev-vdW-DF2": ["at once", "at once", "at once"], "optB88-vdW": [12.6, "at once", "at once"]}}}, "fastest_reaction_by_r²SCAN+rVV10_at_250_C": {"equation": "HfCp(OMe)₃ → C₈H₁₃HfO₃* + H*, by C–H scission, where the product has changes beyond this equation (1 C–C bond formed with an inhibitor's C)", "doubts": ["Some of these results are doubtful; see the notes after them."], "sort": "scission of one of its C–H bonds", "lengths_at_its_top_Å": {"C–H, parting": 1.82}, "reaction_energy_eV": {"r²SCAN+rVV10": -0.48, "rev-vdW-DF2": -0.18, "optB88-vdW": -0.39, "spread": "0.30 eV (62%)"}, "vibrations": "estimated", "log10_prefactor_per_second_at_250_C": 7.7, "notes_on_the_results": {"doubts": ["Other bonds changed too, or an inhibitor was pushed up, and the energies include that."]}}}, "Si₃N₄": {"cell": "1.16 nm², with 121 atoms in the slab and its layer, 1×1 k-points and a cutoff of 540 eV", "not_searched": ["The clean face's reaction N–H* + HfCp(OMe)₃ → N–Hf(OMe)₃* + CpH wasn't searched here."], "whole_molecule": {"held_by": "no bond or hydrogen bond, going by distances", "shortest_distances_Å": {"its H to the face's Si": 2.93}, "height_of_its_Hf_above_the_undisturbed_layer's_highest_heavy_atom_Å": 1.0, "bader_charge_of_the_bound_molecule_e": 0.01, "binding_energy_eV": {"r²SCAN+rVV10": -1.01, "rev-vdW-DF2": -0.86, "optB88-vdW": -1.24, "HSE06-D3(BJ)": -1.01, "ωB97M-V": -1.14, "spread": "0.38 eV (38%)"}, "vibrations": "estimated", "desorption": {"log10_prefactor_per_second_at_250_C": 18.3, "log10_rate_constant_per_second": {"r²SCAN+rVV10": [7.6, 9.7, 11.1], "rev-vdW-DF2": [9.5, 11.2, 12.3], "optB88-vdW": [4.9, 7.5, 9.2], "HSE06-D3(BJ)": [7.6, 9.7, 11.1], "ωB97M-V": [6.1, 8.5, 10.0], "spread": [3.7, 3.1]}}}, "fastest_reaction_by_r²SCAN+rVV10_at_250_C": {"equation": "N–H* + HfCp(OMe)₃ → N–Hf(C₅H₅)(OMe)₂* + MeOH", "sort": "exchange of its OMe with the face's N–H", "lengths_at_its_top_Å": {"N–H, parting": 1.32, "H–O, forming": 1.17, "Hf–N, forming": 2.33}, "reaction_energy_with_the_by_product_in_the_gas_eV": {"r²SCAN+rVV10": -0.12, "rev-vdW-DF2": 0.1, "optB88-vdW": -0.22, "HSE06-D3(BJ)": -0.17, "ωB97M-V": -0.29, "spread": "0.39 eV (325%)"}, "vibrations": "calculated and estimated", "log10_prefactor_per_second_at_250_C": 7.9}, "other_reactions": [{"equation": "[C₂H₃O₂]* + HfCp(OMe)₃ → OMe* + [C₂H₃O₂]Hf(C₅H₅)(OMe)₂, where the inhibitor's group is in square brackets", "doubts": ["Some of these results are doubtful; see the notes after them."], "r²SCAN+rVV10": {"reaction_energy_with_the_by_product_in_the_gas_eV": -0.51}, "notes_on_the_results": {"doubts": ["The surface without what leaves was built afresh from the undisturbed layer, which gave a lower form than the search's own. No path to that form was searched."]}}]}}, "comparison": {"about": "These are calculated steps on ideal slabs, and no forecast of whether or where a film grows, even where the methods agree. A rule that we built on such steps called 22 of 50 published cases of selective deposition rightly (44%), where always saying “no selectivity” gets 25. What follows comes from the same states as the rates above. The precursor's uptake is how often an empty site gains it for at least a second. Where the bound molecule stays that long, every collision is assumed to count, less any that a calculated saddle before that state turns back. Otherwise it's the collisions times the chance of its likeliest reaction that leaves its central atom there. It has a range where a product can fall back or carry that atom off, or where the whole molecule, if it ignored its neighbours, would fill most sites but leaves within a second, as the further step that uses that state up takes a second or no time. Where r²SCAN+rVV10 has a by-product leave within that second, its calculated exit is the further step, and gives no range. By our own criterion the inhibitor stays where a lone molecule takes the layer's form within 100 s at 100 Pa, and then can't return to the gas within a second. A form that loses an H to a metal, or an acidic one to a bare metallic nitride's N or a metal's adsorbed O (whose hop to the metal is assumed), stays instead unless it's over 0.2 eV uphill in free energy, with that H adsorbed or gone as H₂ at 0.1 Pa, and always where we lack the H's energy. The layer is then taken to be complete, unless heat removes one of its molecules, or takes one over the top of a scission on a metal (other than a β hydrogen's), within a second, which may only thin it, and the precursor then has no rate. Nor has it where a form that wouldn't last crosses such a top, or loses one of two fragments other than H, sooner than it returns to the gas. Otherwise, where no form stays the surface is taken to be clean, though a few molecules may still break there, and where only another form does, whose layer wasn't calculated, the precursor has no rate. A layer is full by our own cut-off on what a further molecule gains, and a missing molecule's site is as it was before the inhibitor came. Further bonds, cross-links and reactions of a molecule's leftover ligands are left out, and only a few sorts of loss were searched. A form that has given off a by-product is assumed not to return, though on a hydroxylated oxide it might, by taking a neighbouring OH's proton.", "the_inhibitor's_fate": {"W(110)": {"note": "These leave out a possible way of decomposing, which wasn't searched.", "r²SCAN+rVV10": ["stays", "stays", "stays"], "rev-vdW-DF2": ["stays", "stays", "stays but may not fill its layer"], "optB88-vdW": ["stays", "stays", "stays"]}, "Si₃N₄": {"r²SCAN+rVV10": ["stays", "stays", "stays"], "rev-vdW-DF2": ["stays", "stays", "stays"], "optB88-vdW": ["stays", "stays", "stays"], "HSE06-D3(BJ)": ["stays", "stays", "stays"], "ωB97M-V": ["stays", "stays", "stays"]}}, "log10_of_the_precursor's_uptake_on_W(110)_over_that_on_Si₃N₄": {"without the inhibitor": {"r²SCAN+rVV10": [3.4, 3.9], "rev-vdW-DF2": [5.4, 6.0, 6.5], "optB88-vdW": [3.2, 3.8, 4.5]}}, "at_250_C": {"the inhibitor": "By r²SCAN+rVV10, on W(110) the inhibitor stays, and on Si₃N₄ it stays. On W(110) the layer may decompose far sooner than calculated, by a scission that wasn't searched. On Si₃N₄ H₂O removes a better-held molecule of the layer in very roughly 10^3 s (C₂H₃O₂* + H₂O → AcOH + OH*, -0.1 eV), which may only thin it, as it's crowded. What that leaves can differ from the calculated gap.", "without the inhibitor": "By r²SCAN+rVV10, on W(110) the precursor binds by 3.9 eV and stays, and is assumed to be taken up at every collision, which is an upper limit, as any barrier on its way in is left out. On Si₃N₄ the precursor is taken up by reacting (N–H* + HfCp(OMe)₃ → N–Hf(C₅H₅)(OMe)₂* + MeOH), at about 10^0 s⁻¹. Its calculated uptake is at least tenfold faster on W(110) by all 3 methods. It's over 1 s⁻¹ on both by r²SCAN+rVV10 and optB88-vdW."}}}